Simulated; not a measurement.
{"formula": "RbCd3Cl7", "space_group": "C2/m", "property": "electric field gradients and quadrupole couplings", "method": {"name": "r²SCAN+rVV10", "program": "dft", "known_error": "In our tests on 74 crystals, 83 quadrupole couplings of various elements lay typically 10% from the measured ones, and within 25% four times in five, though small ones can be far off."}, "notes": ["The gradients are for atoms at rest. Vzz is the tensor's principal value of largest size. A coupling is the size of eQVzz/h, for the isotope's tabulated quadrupole moment Q (Stone, IAEA, INDC(NDS)-0833, 2021). A site's number counts its element's sites in the structure's order.", "The remaining notes are on the crystal's structure and ground state.", "The gap of a halide in r²SCAN+rVV10 is typically 25 to 35% too narrow, by our tests."], "caution": "Some of these results are doubtful; see the notes after them.", "values": {"sites": {"Rb": {"Vzz_1e21_V_per_m2": -3.85, "asymmetry": 0.86, "isotope": "87Rb", "quadrupole_coupling_size_MHz": 12.4, "highest_NQR_line_MHz": 6.94}, "Cd1": {"Vzz_1e21_V_per_m2": -3.5, "asymmetry": 0.57}, "Cd2": {"Vzz_1e21_V_per_m2": 11.0, "asymmetry": 0.79}, "Cl1": {"Vzz_1e21_V_per_m2": 16.0, "asymmetry": 0.3, "Vzz_axis": "along b (towards a neighbouring Cd)", "isotope": "35Cl", "quadrupole_coupling_size_MHz": 31.7, "highest_NQR_line_MHz": 16.1}, "Cl2": {"Vzz_1e21_V_per_m2": -4.13, "asymmetry": 0.27, "Vzz_axis": "at 65° to its shortest bond (to Cd)", "isotope": "35Cl", "quadrupole_coupling_size_MHz": 8.16, "highest_NQR_line_MHz": 4.13}, "Cl3": {"Vzz_1e21_V_per_m2": -8.54, "asymmetry": 0.8, "Vzz_axis": "at 82° to its shortest bond (to Cd)", "isotope": "35Cl", "quadrupole_coupling_size_MHz": 16.9, "highest_NQR_line_MHz": 9.3}}}, "structure": {"cell": {"a": 8.983, "b": 9.464, "c": 6.563, "beta": 101.48}, "sites": [["Rb", "2a", 0, 0, 0], ["Cd", "2b", 0, 0.5, 0], ["Cd", "4h", 0, 0.2809, 0.5], ["Cl", "2c", 0, 0, 0.5], ["Cl", "4i", 0.3469, 0, 0.2941], ["Cl", "8j", 0.1608, 0.2998, 0.2227]], "relaxed_in": "r²SCAN+rVV10", "starting_structure": "a calculated one from the Alexandria database"}, "ground_state": {"method": "r²SCAN+rVV10", "program": "dft", "energy_above_hull_meV_per_atom": 56, "magnetic_order": "none"}, "notes_on_the_results": {"notes": ["By Löwdin's projections, Cl1's p orbital along the axis of Vzz holds 1.79 electrons, and the two across it 1.97 each on average; Cl2's p orbital along the axis of Vzz holds 1.92 electrons, and the two across it 1.87 each on average; Cl3's p orbital along the axis of Vzz holds 1.96 electrons, and the two across it 1.86 each on average. These counts move charge from anions to cations, so they compare only between sites with like neighbours, and to about 0.03 electron. In our tests an imbalance of under 0.2 electron followed the gradient poorly.", "Where the asymmetry is near 1, Vzz's sign and axis say little.", "The remaining notes are on the crystal's structure and ground state.", "The crystal's relaxation moved far from the starting structure."]}, "run_times": {"this_property": ["r²SCAN+rVV10 single point with electric field gradients (11 atoms, 147 k-points): 10 s on 16 vCPUs (Intel Xeon).", "r²SCAN+rVV10 single point (11 atoms, 147 k-points): 12 s on 16 vCPUs (Intel Xeon).", "Together these used 5.9 vCPU-minutes."]}}